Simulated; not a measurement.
{"formula": "La2IrPdSi4", "space_group": "Amm2", "property": "plasma frequency and Fermi velocity", "method": {"name": "r²SCAN", "program": "The DFT code and BoltzTraP2 26.3.1", "known_error": "In our tests on 28 metals, its plasma frequencies missed the measured ones by 13% in the median and were mostly too high, most of all in the magnets Fe and FeSn, at 1.7 and 2.6 times the measured."}, "notes": ["BoltzTraP2 interpolated the bands from 224 irreducible k-points. The sums over the Fermi surface are at 300 K, without spin–orbit coupling. The plasma frequency is Drude's, unscreened. All electrons are taken to have one mean free path λ, which isn't calculated. Correlations that make electrons heavier are left out."], "structure": {"cell": {"a": 4.245, "b": 4.349, "c": 16.968}, "sites": [["La", "2a", 0, 0, 0], ["La", "2b", 0.5, 0, 0.2122], ["Ir", "2a", 0, 0, 0.7879], ["Pd", "2b", 0.5, 0, 0.4276], ["Si", "2a", 0, 0, 0.3542], ["Si", "2a", 0, 0, 0.6476], ["Si", "2b", 0.5, 0, 0.5714], ["Si", "2b", 0.5, 0, 0.8552]], "relaxed_in": "r²SCAN", "starting_structure": "a calculated one from the Open Quantum Materials Database"}, "values": {"plasma_frequency_eV": 4.32, "rms_fermi_velocity_1e5_m_per_s": 5.71, "resistivity_times_mean_free_path_1e-16_ohm_m2": 16.0, "lowest_plasma_frequency_eV": 2.22, "highest_plasma_frequency_eV": 5.19, "resistivity_times_mean_free_path_along_best_axis_1e-16_ohm_m2": 10.8, "resistivity_times_mean_free_path_along_worst_axis_1e-16_ohm_m2": 55.0}, "ground_state": {"method": "r²SCAN", "program": "dft", "energy_above_hull_meV_per_atom": 17, "magnetic_order": "none"}, "notes_on_the_results": {"notes": ["The plasma frequency is 5.19 eV along a, 4.92 along b and 2.22 along c, with a root mean square of 4.32. On their own k-mesh, these sums have 0.43 states per eV and atom at the Fermi level.", "The resistivity times λ is 10.8 × 10⁻¹⁶ Ω m² along a, 13.1 along b and 55.0 along c, with a harmonic mean of 16.0."]}, "run_times": {"this_property": ["r²SCAN single point with band energies (8 atoms, 270 k-points, bands at 88 k-points): 26 s on 4 vCPUs (AMD EPYC).", "r²SCAN single point with band energies, 2 runs (8 atoms, 270 k-points): 11 s (bands at 224 k-points) and 15 s (bands at 320 k-points) on 16 vCPUs (AMD EPYC).", "BoltzTraP2, band interpolation and Boltzmann transport, 2 runs (8 atoms, 4 bands): 4 s (88 irreducible k-points) and 4 s (224 irreducible k-points) on 4 vCPUs (AMD EPYC).", "Together these used 9.2 vCPU-minutes."]}}